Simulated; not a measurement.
{"formula": "Nd2Zn6Ge3", "space_group": "P-62m", "property": "plasma frequency and Fermi velocity", "method": {"name": "r²SCAN", "program": "Our DFT code and BoltzTraP2 26.3.1", "known_error": "In our tests on 28 metals, its plasma frequencies missed the measured ones by 13% in the median and were mostly too high, most of all in the magnets Fe and FeSn, at 1.7 and 2.6 times the measured."}, "notes": ["BoltzTraP2 interpolated the bands from 108 irreducible k-points. The sums over the Fermi surface are at 300 K, without spin–orbit coupling. The plasma frequency is Drude's, unscreened. All electrons are taken to have one mean free path λ, which isn't calculated. Correlations that make electrons heavier are left out.", "The remaining notes are on the crystal's structure and ground state.", "Nd is calculated as trivalent, with its 4f electrons held in the core, so their moment and levels are left out. Its PAW file is pslibrary's, regenerated with an added f projector that was set by agreement with VASP."], "values": {"plasma_frequency_eV": 1.8, "rms_fermi_velocity_1e5_m_per_s": 4.25, "resistivity_times_mean_free_path_1e-16_ohm_m2": 70.8, "lowest_plasma_frequency_eV": 1.64, "highest_plasma_frequency_eV": 2.07, "resistivity_times_mean_free_path_along_best_axis_1e-16_ohm_m2": 56.7, "resistivity_times_mean_free_path_along_worst_axis_1e-16_ohm_m2": 80.8}, "structure": {"cell": {"a": 7.597, "c": 4.081}, "sites": [["Nd", "2c", "1/3", "2/3", 0], ["Zn", "3f", 0.1884, 0, 0], ["Zn", "3g", 0.7108, 0, 0.5], ["Ge", "3g", 0.3802, 0, 0.5]], "relaxed_in": "r²SCAN", "starting_structure": "a measured one from the Crystallography Open Database"}, "ground_state": {"method": "r²SCAN", "program": "our DFT code", "energy_above_hull_meV_per_atom": 0, "magnetic_order_without_4f_moments": "none"}, "notes_on_the_results": {"notes": ["The plasma frequency is 1.64 eV in the ab plane and 2.07 along c, with a root mean square of 1.80. On their own k-mesh, these sums have 0.13 states per eV and atom at the Fermi level.", "The resistivity times λ is 80.8 × 10⁻¹⁶ Ω m² in the ab plane and 56.7 along c, with a harmonic mean of 70.8."]}, "run_times": {"this_property": ["Our DFT code, r²SCAN single point with band energies (11 atoms, 270 k-points, bands at 49 k-points): 25 s on 4 vCPUs (AMD EPYC).", "Our DFT code, r²SCAN single point with band energies, 2 runs (11 atoms, 270 k-points): 15 s (bands at 108 k-points) and 25 s (bands at 320 k-points) on 16 vCPUs (AMD EPYC).", "BoltzTraP2, band interpolation and Boltzmann transport, 2 runs (11 atoms, 3 bands): 3 s (49 irreducible k-points) and 3 s (108 irreducible k-points) on 4 vCPUs (AMD EPYC).", "Together these used 13 vCPU-minutes."]}}